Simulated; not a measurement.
{"formula": "Sc2HfAs2", "space_group": "P4/mbm", "property": "magnetic ground state among collinear orders", "method": {"name": "r²SCAN", "program": "dft", "known_error": "On metals with no moment on V to Ni or in an f shell in our tests, it told rightly whether a magnet has a net moment or is an antiferromagnet in 4 of 7, gave moments to 7 of 18 that have no magnetic order, and made weak magnets' moments several times too large. Its competing phases and elements may have used any of our builds. Put on one zero, their energies agreed within 0.13 meV per atom in nine of ten, but about one magnetic run in fifty ended in another state."}, "notes": ["The moments are spins alone, and a site's is that within a sphere whose radius is about 0.4 of its atom's shortest bond.", "The values with spin–orbit coupling rest on a further run, with no atom moved and the spins started along c. All the others leave it out."], "caution": "Some of these results are doubtful; see the notes after them.", "structure": {"cell": {"a": 7.218, "c": 3.713}, "sites": [["Sc", "4g", 0.1541, 0.6541, 0], ["Hf", "2b", 0, 0, 0.5], ["As", "4h", 0.3487, 0.8487, 0.5]], "relaxed_in": "r²SCAN", "starting_structure": "a calculated one from the Alexandria database"}, "values": {"magnetic_order": "antiferromagnetic", "kind_of_order_is_decided_in_this_method": true, "net_moment_μB_per_formula_unit": 0.0, "site_moments_μB": {"Sc": [0.19, -0.19]}, "with_spin_orbit": {"sizes_of_spin_moments_μB": {"Sc": 0.19}}, "without_it_on_the_same_k_points": {"sizes_of_spin_moments_μB": {"Sc": 0.19}}, "list_of_orders": [{"order": "the ground state's order (spins opposed in all of the Sc–Sc pairs at 3.87 Å)", "energy_meV_per_magnetic_atom": -4.8}, {"order": "parallel spins", "energy_meV_per_magnetic_atom": 0}, {"order": "spins opposed in half of the Sc–Sc pairs at 3.87 Å (0.2 μB on only half of the Sc)", "energy_meV_per_magnetic_atom": 5.0}, {"order": "no moments", "energy_meV_per_magnetic_atom": 13.3}]}, "ground_state": {"method": "r²SCAN", "program": "dft", "energy_above_hull_meV_per_atom": 105}, "notes_on_the_results": {"notes": ["By their coarse meshes of k-points, the list's energies can be several meV off.", "Spins are parallel out to 3.71 Å, and opposed in all of the Sc–Sc pairs at 3.87 Å and in none at 4.87 Å. The spins form (100) layers 1.4 to 2.2 Å apart, two up and two down. DFT often gives a metal weak moments that the real one lacks, so this one's may not be real.", "This is the lowest state found from 12 collinear starts. The list's distances and energies, per Sc, are from rougher runs with fewer k-points, on the structure relaxed from parallel spins. With the full k-points, and relaxed only where that promised a gain, this state lies 4.3 meV per Sc below parallel spins. Relaxing this order promised next to no gain, so its structure is the one to which the parallel start relaxed."]}}